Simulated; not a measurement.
{"formula": "CoAs2", "space_group": "Pnnm", "property": "surface energy and work function", "of": {"face": "(0 0 1)", "termination": "CoAs2, with CoAs2 at 1.55 Å beneath it as cut"}, "method": {"name": "r²SCAN on a slab", "program": "dft", "known_error": "In our r²SCAN tests, work functions were 0.2 eV too low on average and up to 0.7 (37 faces of 16 crystals), and five elements' mean surface energies within 21% of measurement; compounds' are untested."}, "notes": ["The slab has no spin, so any moment that Co would take up at the face is left out.", "The surface stress is rough: in our test on one face of a metal, it went from 0.8 to 1.9 N/m with the mesh and the thickness.", "The cut breaks 13.5 Co–As (2.35 Å) bonds per nm², for the two new faces together.", "The slab is bare and stoichiometric. A learned potential (PET-OMat) chose its cut and starting positions, from which r²SCAN relaxed it, with its middle held. A reconstruction may have been missed, and no other thickness was tried.", "The remaining notes are on the crystal's structure and ground state.", "A measured crystal that otherwise matches it is reported with a distortion to a lower symmetry, which the calculated one lacks.", "A real form can lie above another if it is made at high pressure or temperature. DFT can also misrank two forms, as r²SCAN puts rutile above anatase, and hcp Co above bcc.", "r²SCAN puts the magnetic metals Cr, Fe and Co too low in energy beside many of their compounds, so one that has been made can seem unstable, most of all where that element is among its competing phases."], "structure": {"cell": {"a": 5.068, "b": 5.857, "c": 3.103}, "sites": [["Co", "2a", 0, 0, 0], ["As", "4g", 0.1874, 0.3655, 0]], "relaxed_in": "r²SCAN", "starting_structure": "a calculated one from the Materials Project", "slab": {"atoms": 30, "thickness_A": 15.5, "surface_cell": {"a": 5.07, "b": 5.86, "gamma": 90.0}}}, "values": {"surface_energy_J_per_m2": 1.48, "work_function_eV": 4.79, "tensile_surface_stress_averaged_over_directions_N_per_m": -0.3, "outer_atoms_move_out_from_slab_middle_A": {"Co": -0.26, "As": -0.06}}, "ground_state": {"method": "r²SCAN", "program": "dft", "energy_above_hull_meV_per_atom": 20, "magnetic_order": "none"}, "notes_on_the_results": {"notes": ["Another cut of this face gives 1.35 J/m².", "The remaining notes are on the crystal's structure and ground state.", "The crystal lies 20 meV per atom above another structure of this formula, a measured one (COD 9009908) in space group P2_1/c."]}, "run_times": {"this_property": ["The learned potential PET-OMat, first guess at the structure, which DFT may not use (6 atoms): 7 s on 4 vCPUs (AMD EPYC).", "The learned potential PET-OMat, screening and relaxations of candidate slabs, 4 runs (at most 112 atoms): from 35 s (1 face) to 3.2 min (13 faces) on 16 vCPUs, summing to 5.2 min.", "r²SCAN relaxation in a fixed cell, 4 runs (cell with vacuum): from 90 s (18 atoms, 84 k-points, 4 steps) to 5.9 min (60 atoms, 28 k-points, 9 steps) on 16 vCPUs (Intel Xeon), summing to 11 min.", "r²SCAN single point, 8 runs: from 10 s (6 atoms, 2,310 k-points) to 92 s (60 atoms, 60 k-points, cell with vacuum) on 16 vCPUs (Intel Xeon), summing to 5.2 min.", "Together these used 5.8 vCPU-hours.", "These runs were for 4 cuts of its faces together."]}}